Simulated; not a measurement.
{"material": "I4/mcm Cr₅B₃(101) on P6₃/mmc Pt₂B(10-10)", "family": "joints between two conductors", "design": {"substrate": "Pt2B", "film": "Cr5B3", "fit": 1}, "method": "One abrupt interface between two stoichiometric slabs in vacuum, at 0 K, with the film strained to the substrate. Indices are on the axes of each space group's standard setting. Each crystal was relaxed beforehand in r²SCAN+rVV10 in VASP. The learned potential PET-MAD ranked its faces and endings, and with D3 chose the arrangement, and but for magnetic metals and some other magnets set the film's thinning and inner displacements and each slab's far face, which DFT holds as they are. r²SCAN+rVV10 in our DFT code (PAW, 480 eV, dipole correction) relaxed up to 6 Å on each side of the interface, and the same atoms of each slab alone, for up to three pairs of endings. The values are those of the pair with the highest work of separation less the cost of its two cuts, which is the potential's less what the bare slabs gain in DFT.", "check_against_measurements": {"summary": "The works were compared with published values for 30 pairs. The 6 pairs of solid elements, whose values rest on estimated surface energies, were 0.27 J/m² off (root mean square), but the 24 of a metal on a carbide, nitride or boride, mostly measured as liquid drops and then raised by 28% (the median by which the solid metals' calculated surface energies exceed their liquids' measured surface tensions), were 1.3 J/m² too high on average, and their differences hardly beat predicting none (1.15 against 1.26 J/m²). The work functions of 41 faces, nearly all of elements, were 0.31 eV off, and 0.11 eV too low on average. Works between other compounds, and the distance, are unchecked. About a fifth of the library was added after this comparison: most of its magnets, ordered alloys and semimetals, every crystal of over 24 atoms, and those with Pr, Nd or a noble gas.", "properties": {"work of separation": {"bar": "missed, with an error in a change of 1.18 J/m², against a bar of 0.45 and 1.44 for predicting no change", "least_change_taken_as_resolved": "1.45 J/m²"}, "contact potential": {"bar": "missed, with an error in a change of 0.41 eV, against a bar of 0.30 and 0.82 for predicting no change", "least_change_taken_as_resolved": "0.45 eV"}}}, "warnings": ["Nothing tests how far the two crystals would react in time, or whether this interface could be grown. Other faces, endings or oxygen contents can give very different values."], "caution": "Some of these results are doubtful; see the notes after them.", "substrate": {"formula": "Pt2B", "space_group": "P6_3/mmc", "lattice_lengths_A": [2.923, 2.923, 10.326], "face": "(10-10)", "cells_in_the_ending": 1, "outer_planes_before_relaxing": "Pt₂B, Pt₂B at 0.8 Å, Pt₂B at 2.5 Å", "on_the_relaxed_bare_face": "each element's outermost atom lies at a depth of 0.0 Å for B and 0.3 Å for Pt", "bare_work_function_eV": 5.48}, "film": {"formula": "Cr5B3", "space_group": "I4/mcm", "lattice_lengths_A": [5.404, 5.404, 9.836], "face": "(101)", "cells_in_the_ending": 1, "outer_planes_before_relaxing": "Cr, B at 0.3 Å, Cr₃ at 0.9 Å, B at 1.4 Å", "on_the_relaxed_bare_face": "each element's outermost atom lies at a depth of 0.0 Å for Cr and 0.0 Å for B", "note": "The lattice lengths are the unstrained crystal's, and the bare levels the strained film's.", "bare_work_function_eV": 4.53}, "fit": "4 cells of Cr₅B₃(101) on 4 of Pt₂B(10-10), with [010] along [0001], in 120.7 Å² and 280 atoms; the film is strained by +4.2% and −4.5% in the plane and +0.1% along its normal", "values": {"work_of_separation_J_per_m2": 4.49, "shortest_distance_across_A": 1.85, "contact_potential_eV": -0.95}, "standard_errors": {}, "definitions": {"work_of_separation_J_per_m2": "The energy to part the interface into two relaxed slabs, with the film still strained.", "shortest_distance_across_A": "The shortest distance between an atom of the substrate and one of the film.", "contact_potential_eV": "The film's work function less the substrate's, on the bare faces that join."}, "search": ["the learned potential PET-MAD, with D3's dispersion, relaxed 30 placings of 3 pairs of endings, and has a work of separation of 4.58 J/m² for this one", "Pt₂B ends, before relaxing and in one cell of its face, in Pt₂B, Pt₂B at 0.8 Å, Pt₂B at 2.5 Å", "Cr₅B₃ ends, before relaxing and in one cell of its face, in Cr, B at 0.3 Å, Cr₃ at 0.9 Å, B at 1.4 Å"], "other_endings": ["in the same DFT with Cr₅B₃ ending in B, Cr₃ at 0.6 Å, B at 1.1 Å, Cr at 1.4 Å, which ranks 0.22 J/m² behind: contact potential −0.60 eV and work of separation 4.28 J/m², with a bare work function of 4.88 eV for Cr₅B₃ and B–B nearest across (its joined cell's furthest atom, of B, moved 1.81 Å; less sure, for a rearranged joined cell and the start of a reaction or of mixing)", "in the same DFT with Cr₅B₃ ending in B, Cr at 0.3 Å, B at 0.6 Å, Cr₃ at 1.2 Å, which ranks 0.39 J/m² behind: contact potential −0.52 eV and work of separation 4.10 J/m², with a bare work function of 4.96 eV for Cr₅B₃ and B–B nearest across (its joined cell's furthest atom, of B, moved 1.49 Å; less sure, for a rearranged joined cell)"], "bonding": "shortest distance across 1.85 Å (B–B, the film's atom first); contacts within 1.17 times their covalent radii and 0.7 Å of both atoms' shortest: B–B 0.8 per nm² at 1.85 Å, B–Pt 3.3 per nm² at 2.05–2.25 Å, Cr–B 13.3 per nm² at 2.10–2.31 Å, Cr–Pt 25.7 per nm² at 2.51–3.11 Å", "structure": {"cell_A": [[0.0, 10.326, 0.0], [-11.693, 0.0, 0.0], [0.0, 0.0, 38.4]], "symbols": "Pt Pt B Pt Pt B Pt Pt B Pt Pt B Pt Pt B Pt Pt B Pt Pt B Pt Pt B Pt Pt B Pt Pt B Pt Pt B Pt Pt B Pt Pt B Pt Pt B Pt Pt B Pt Pt B Pt Pt B Pt Pt B Pt Pt B Pt Pt B Pt Pt B Pt Pt B Pt Pt B Pt Pt B Pt Pt B Pt Pt B Pt Pt B Pt Pt B Pt Pt B Pt Pt B Pt Pt B Pt Pt B Pt Pt B Pt Pt B Pt Pt B Pt Pt B Pt Pt B Pt Pt B Pt Pt B Pt Pt B B Cr B Cr Cr Cr B Cr B Cr B Cr Cr Cr B Cr B Cr B Cr Cr Cr B Cr B Cr B Cr Cr Cr B Cr B Cr B Cr Cr Cr B Cr B Cr B Cr Cr Cr B Cr B Cr B Cr Cr Cr B Cr B Cr B Cr Cr Cr B Cr B Cr B Cr Cr Cr B Cr B Cr B Cr Cr Cr B Cr B Cr B Cr Cr Cr B Cr B Cr B Cr Cr Cr B Cr B Cr B Cr Cr Cr B Cr B Cr B Cr Cr Cr B Cr B Cr B Cr Cr Cr B Cr B Cr B Cr Cr Cr B Cr B Cr B Cr Cr Cr B Cr B Cr B Cr Cr Cr B Cr B Cr B Cr Cr Cr B Cr B Cr B Cr Cr Cr B Cr", "substrate_atoms": 120, "positions_from_the_learned_potential_A": [[-5.84, 3.95, 7.76], [-5.84, 1.16, 7.76], [-5.85, 7.72, 7.84], [-7.31, 6.33, 8.27], [-7.31, 9.11, 8.26], [-7.3, 2.56, 7.43], [-7.31, 4.0, 10.19], [-7.3, 1.15, 10.19], [-7.31, 7.74, 10.03], [-8.77, 6.38, 10.92], [-8.78, 9.11, 10.92], [-8.77, 2.58, 10.86], [-5.85, 3.97, 12.63], [-5.85, 1.2, 12.63], [-5.85, 7.74, 12.63], [-7.31, 6.36, 13.47], [-7.31, 9.13, 13.47], [-7.31, 2.58, 13.47], [-7.29, 3.92, 15.22], [-7.29, 1.18, 15.18], [-7.29, 7.71, 15.13], [-8.77, 6.34, 15.91], [-8.69, 9.12, 15.95], [-8.7, 2.47, 16.22], [-5.79, 3.92, 17.78], [-5.85, 1.17, 17.73], [-5.79, 7.71, 17.68], [-7.27, 6.33, 18.36], [-7.32, 9.13, 18.86], [-7.18, 4.12, 19.49], [-2.92, 3.95, 7.76], [-2.92, 1.16, 7.76], [-2.93, 7.72, 7.84], [-4.39, 6.33, 8.27], [-4.39, 9.11, 8.26], [-4.38, 2.56, 7.43], [-4.38, 4.0, 10.19], [-4.38, 1.15, 10.19], [-4.39, 7.74, 10.03], [-5.85, 6.38, 10.92], [-5.85, 9.11, 10.92], [-5.84, 2.58, 10.86], [-2.92, 3.97, 12.63], [-2.92, 1.2, 12.63], [-2.92, 7.74, 12.63], [-4.38, 6.36, 13.47], [-4.38, 9.13, 13.47], [-4.38, 2.58, 13.47], [-4.37, 3.94, 15.25], [-4.31, 1.22, 15.19], [-4.39, 7.73, 15.14], [-5.84, 6.31, 15.91], [-5.88, 9.11, 15.98], [-5.82, 2.52, 16.09], [-2.69, 3.98, 18.08], [-2.66, 1.27, 17.76], [-2.94, 7.72, 17.68], [-4.28, 6.17, 18.23], [-4.39, 9.29, 18.25], [-4.21, 2.52, 18.47], [-11.69, 3.95, 7.76], [-11.69, 1.16, 7.76], [-0.0, 7.72, 7.84], [-1.46, 6.33, 8.27], [-1.47, 9.11, 8.26], [-1.46, 2.56, 7.43], [-1.46, 4.0, 10.19], [-1.46, 1.15, 10.19], [-1.47, 7.74, 10.03], [-2.92, 6.38, 10.92], [-2.93, 9.11, 10.92], [-2.92, 2.58, 10.86], [-0.0, 3.97, 12.63], [-0.0, 1.2, 12.63], [-0.0, 7.74, 12.63], [-1.46, 6.36, 13.47], [-1.46, 9.13, 13.47], [-1.46, 2.58, 13.47], [-1.5, 3.99, 15.11], [-1.41, 1.25, 15.2], [-1.49, 7.8, 15.13], [-2.87, 6.35, 15.94], [-2.97, 9.16, 15.9], [-2.86, 2.71, 16.16], [-0.06, 4.19, 17.44], [-11.41, 1.48, 18.0], [-0.09, 7.81, 17.69], [-1.45, 6.52, 18.89], [-1.53, 9.22, 18.28], [-1.33, 1.4, 19.5], [-8.77, 3.95, 7.76], [-8.77, 1.16, 7.76], [-8.77, 7.72, 7.84], [-10.23, 6.33, 8.27], [-10.24, 9.11, 8.26], [-10.23, 2.56, 7.43], [-10.23, 4.0, 10.19], [-10.23, 1.15, 10.19], [-10.24, 7.74, 10.03], [-0.0, 6.38, 10.92], [-0.01, 9.11, 10.92], [-11.69, 2.58, 10.86], [-8.77, 3.97, 12.63], [-8.77, 1.2, 12.63], [-8.77, 7.74, 12.63], [-10.23, 6.36, 13.47], [-10.23, 9.13, 13.47], [-10.23, 2.58, 13.47], [-10.14, 3.94, 15.15], [-10.19, 1.23, 15.29], [-10.21, 7.78, 15.14], [-0.05, 6.46, 15.94], [-0.01, 9.22, 15.87], [-11.67, 2.59, 16.03], [-8.66, 3.89, 17.82], [-8.61, 1.11, 17.98], [-8.62, 7.78, 17.68], [-10.27, 6.36, 18.2], [-10.19, 9.11, 18.17], [-10.43, 3.24, 18.75], [-0.67, 1.38, 30.97], [-2.0, 8.2, 30.77], [-9.7, 9.79, 30.62], [-2.41, 0.63, 30.09], [-10.1, 1.44, 30.19], [-0.09, 10.12, 29.85], [-10.35, 3.42, 29.59], [-0.56, 2.4, 29.18], [-1.96, 9.25, 28.89], [-3.32, 7.54, 28.54], [-11.01, 0.9, 28.27], [-9.56, 2.37, 27.83], [-11.3, 9.23, 27.68], [-1.42, 0.61, 27.57], [-11.64, 2.1, 27.13], [-1.84, 8.35, 26.85], [-3.23, 1.48, 26.53], [-10.45, 0.61, 26.19], [-0.63, 9.84, 25.9], [-10.86, 3.19, 25.45], [-0.94, 1.49, 25.34], [-2.72, 10.11, 25.23], [-1.24, 8.62, 24.79], [-3.12, 7.53, 24.5], [-10.35, 1.49, 24.14], [-0.05, 10.12, 23.84], [-1.96, 0.88, 23.54], [-0.47, 2.34, 23.09], [-2.25, 9.23, 23.02], [-9.88, 3.19, 22.83], [-2.55, 7.25, 22.44], [-10.24, 0.59, 22.1], [-11.62, 9.2, 21.86], [-1.32, 0.61, 21.5], [-3.22, 9.9, 21.25], [-1.74, 8.38, 20.85], [-9.24, 4.07, 20.42], [-11.21, 2.33, 20.57], [-9.63, 1.0, 19.89], [-11.55, 10.18, 20.0], [-6.52, 9.13, 30.97], [-7.85, 5.62, 30.77], [-3.85, 7.21, 30.62], [-8.26, 8.37, 30.09], [-4.26, 9.18, 30.19], [-5.93, 7.54, 29.85], [-4.5, 0.84, 29.59], [-6.41, 10.15, 29.18], [-7.8, 6.67, 28.89], [-9.17, 4.96, 28.54], [-5.16, 8.64, 28.27], [-3.72, 10.12, 27.83], [-5.45, 6.65, 27.68], [-7.27, 8.35, 27.57], [-5.79, 9.84, 27.13], [-7.68, 5.77, 26.85], [-9.07, 9.23, 26.53], [-4.61, 8.35, 26.19], [-6.47, 7.26, 25.9], [-5.01, 0.61, 25.45], [-6.79, 9.23, 25.34], [-8.57, 7.52, 25.23], [-7.09, 6.04, 24.78], [-8.98, 4.95, 24.49], [-4.5, 9.24, 24.16], [-5.89, 7.54, 23.84], [-7.78, 8.62, 23.53], [-6.31, 10.1, 23.11], [-8.1, 6.65, 23.0], [-4.05, 0.63, 22.86], [-8.43, 4.66, 22.41], [-4.41, 8.35, 22.15], [-5.79, 6.66, 21.84], [-7.18, 8.39, 21.45], [-9.08, 7.29, 21.2], [-7.59, 5.8, 20.88], [-3.47, 1.44, 20.34], [-5.37, 10.1, 20.62], [-3.74, 8.76, 20.13], [-5.59, 7.6, 19.97], [-0.67, 6.55, 30.97], [-2.0, 3.03, 30.77], [-9.7, 4.63, 30.62], [-2.41, 5.79, 30.09], [-10.1, 6.6, 30.19], [-0.09, 4.96, 29.85], [-10.35, 8.58, 29.59], [-0.56, 7.56, 29.18], [-1.96, 4.08, 28.89], [-3.32, 2.38, 28.54], [-11.01, 6.06, 28.27], [-9.56, 7.54, 27.83], [-11.3, 4.07, 27.68], [-1.42, 5.77, 27.57], [-11.64, 7.26, 27.13], [-1.84, 3.19, 26.85], [-3.23, 6.65, 26.53], [-10.45, 5.77, 26.19], [-0.63, 4.68, 25.9], [-10.86, 8.35, 25.45], [-0.94, 6.65, 25.34], [-2.72, 4.94, 25.23], [-1.25, 3.46, 24.77], [-3.13, 2.38, 24.48], [-10.34, 6.65, 24.15], [-0.05, 4.96, 23.84], [-1.93, 6.02, 23.53], [-0.45, 7.51, 23.11], [-2.23, 4.06, 22.94], [-9.85, 8.35, 22.87], [-2.6, 2.08, 22.37], [-10.29, 5.73, 22.12], [-0.06, 4.04, 21.88], [-1.32, 5.78, 21.44], [-3.25, 4.69, 21.12], [-1.8, 3.18, 20.77], [-9.44, 9.25, 20.57], [-11.18, 7.48, 20.52], [-9.61, 6.08, 20.13], [-11.47, 4.85, 19.94], [-6.52, 3.97, 30.97], [-7.85, 0.45, 30.77], [-3.85, 2.05, 30.62], [-8.26, 3.21, 30.09], [-4.26, 4.02, 30.19], [-5.93, 2.38, 29.85], [-4.5, 6.0, 29.59], [-6.41, 4.98, 29.18], [-7.8, 1.5, 28.89], [-9.17, 10.12, 28.54], [-5.16, 3.48, 28.27], [-3.72, 4.95, 27.83], [-5.45, 1.49, 27.68], [-7.27, 3.19, 27.57], [-5.79, 4.68, 27.13], [-7.68, 0.61, 26.85], [-9.07, 4.07, 26.53], [-4.61, 3.19, 26.19], [-6.47, 2.1, 25.9], [-5.01, 5.77, 25.45], [-6.79, 4.07, 25.34], [-8.57, 2.36, 25.23], [-7.1, 0.88, 24.78], [-8.97, 10.12, 24.49], [-4.5, 4.07, 24.12], [-5.9, 2.39, 23.84], [-7.79, 3.46, 23.54], [-6.3, 4.95, 23.09], [-8.08, 1.49, 22.96], [-4.0, 5.76, 22.83], [-8.4, 9.85, 22.41], [-4.44, 3.16, 22.06], [-5.89, 1.48, 21.86], [-7.18, 3.22, 21.47], [-9.09, 2.12, 21.14], [-7.61, 0.63, 20.75], [-3.53, 6.69, 20.56], [-5.34, 4.96, 20.51], [-3.8, 3.53, 19.94], [-5.71, 2.44, 19.92]], "relaxed_positions_A": [[-5.84, 3.95, 7.76], [-5.84, 1.16, 7.76], [-5.85, 7.72, 7.84], [-7.31, 6.33, 8.27], [-7.31, 9.11, 8.26], [-7.3, 2.56, 7.43], [-7.31, 4.0, 10.19], [-7.3, 1.15, 10.19], [-7.31, 7.74, 10.03], [-8.77, 6.38, 10.92], [-8.78, 9.11, 10.92], [-8.77, 2.58, 10.86], [-5.85, 3.97, 12.63], [-5.85, 1.2, 12.63], [-5.85, 7.74, 12.63], [-7.31, 6.36, 13.47], [-7.31, 9.13, 13.47], [-7.31, 2.58, 13.47], [-7.26, 3.94, 15.19], [-7.34, 1.18, 15.17], [-7.28, 7.72, 15.12], [-8.77, 6.34, 15.87], [-8.68, 9.14, 15.94], [-8.7, 2.48, 16.18], [-5.78, 3.92, 17.8], [-5.84, 1.2, 17.64], [-5.76, 7.76, 17.7], [-7.24, 6.37, 18.33], [-7.32, 9.18, 18.86], [-7.16, 4.13, 19.45], [-2.92, 3.95, 7.76], [-2.92, 1.16, 7.76], [-2.93, 7.72, 7.84], [-4.39, 6.33, 8.27], [-4.39, 9.11, 8.26], [-4.38, 2.56, 7.43], [-4.38, 4.0, 10.19], [-4.38, 1.15, 10.19], [-4.39, 7.74, 10.03], [-5.85, 6.38, 10.92], [-5.85, 9.11, 10.92], [-5.84, 2.58, 10.86], [-2.92, 3.97, 12.63], [-2.92, 1.2, 12.63], [-2.92, 7.74, 12.63], [-4.38, 6.36, 13.47], [-4.38, 9.13, 13.47], [-4.38, 2.58, 13.47], [-4.38, 3.95, 15.22], [-4.27, 1.22, 15.17], [-4.4, 7.74, 15.13], [-5.83, 6.33, 15.91], [-5.9, 9.11, 16.01], [-5.82, 2.53, 16.02], [-2.77, 3.94, 17.98], [-2.57, 1.24, 17.77], [-2.93, 7.71, 17.61], [-4.25, 6.19, 18.2], [-4.36, 9.33, 18.25], [-4.21, 2.41, 18.46], [-11.69, 3.95, 7.76], [-11.69, 1.16, 7.76], [-0.0, 7.72, 7.84], [-1.46, 6.33, 8.27], [-1.47, 9.11, 8.26], [-1.46, 2.56, 7.43], [-1.46, 4.0, 10.19], [-1.46, 1.15, 10.19], [-1.47, 7.74, 10.03], [-2.92, 6.38, 10.92], [-2.93, 9.11, 10.92], [-2.92, 2.58, 10.86], [0.0, 3.97, 12.63], [0.0, 1.2, 12.63], [0.0, 7.74, 12.63], [-1.46, 6.36, 13.47], [-1.46, 9.13, 13.47], [-1.46, 2.58, 13.47], [-1.53, 3.99, 15.11], [-1.38, 1.24, 15.2], [-1.47, 7.79, 15.12], [-2.87, 6.34, 15.9], [-2.97, 9.16, 15.89], [-2.89, 2.65, 16.1], [-0.1, 4.18, 17.47], [-11.31, 1.47, 17.99], [-0.08, 7.74, 17.7], [-1.45, 6.44, 18.9], [-1.53, 9.16, 18.3], [-1.28, 1.44, 19.5], [-8.77, 3.95, 7.76], [-8.77, 1.16, 7.76], [-8.77, 7.72, 7.84], [-10.23, 6.33, 8.27], [-10.24, 9.11, 8.26], [-10.23, 2.56, 7.43], [-10.23, 4.0, 10.19], [-10.23, 1.15, 10.19], [-10.24, 7.74, 10.03], [-0.0, 6.38, 10.92], [-0.01, 9.11, 10.92], [-11.69, 2.58, 10.86], [-8.77, 3.97, 12.63], [-8.77, 1.2, 12.63], [-8.77, 7.74, 12.63], [-10.23, 6.36, 13.47], [-10.23, 9.13, 13.47], [-10.23, 2.58, 13.47], [-10.12, 3.95, 15.15], [-10.21, 1.23, 15.32], [-10.22, 7.78, 15.14], [-0.06, 6.45, 15.97], [-0.02, 9.21, 15.83], [-11.68, 2.63, 15.99], [-8.67, 3.94, 17.74], [-8.54, 1.17, 18.05], [-8.61, 7.82, 17.69], [-10.17, 6.37, 18.18], [-10.25, 9.13, 18.11], [-10.4, 3.26, 18.73], [-0.64, 1.38, 31.0], [-1.97, 8.2, 30.8], [-9.67, 9.8, 30.65], [-2.38, 0.63, 30.11], [-10.07, 1.44, 30.22], [-0.06, 10.13, 29.88], [-10.32, 3.42, 29.62], [-0.53, 2.4, 29.21], [-1.93, 9.25, 28.92], [-3.29, 7.54, 28.57], [-10.98, 0.9, 28.29], [-9.53, 2.37, 27.85], [-11.27, 9.23, 27.71], [-1.39, 0.61, 27.6], [-11.61, 2.1, 27.16], [-1.81, 8.35, 26.88], [-3.19, 1.48, 26.55], [-10.42, 0.61, 26.21], [-0.6, 9.84, 25.93], [-10.83, 3.19, 25.47], [-0.91, 1.49, 25.36], [-2.69, 10.11, 25.25], [-1.22, 8.62, 24.81], [-3.1, 7.53, 24.51], [-10.34, 1.49, 24.17], [-0.03, 10.12, 23.86], [-1.95, 0.89, 23.56], [-0.48, 2.35, 23.11], [-2.24, 9.23, 23.02], [-9.88, 3.19, 22.84], [-2.55, 7.24, 22.43], [-10.26, 0.61, 22.13], [-11.63, 9.18, 21.85], [-1.34, 0.6, 21.52], [-3.22, 9.9, 21.22], [-1.78, 8.38, 20.83], [-9.12, 4.01, 20.33], [-11.21, 2.34, 20.58], [-9.65, 1.02, 19.91], [-11.53, 10.18, 20.0], [-6.49, 9.13, 31.0], [-7.82, 5.62, 30.8], [-3.82, 7.21, 30.65], [-8.22, 8.37, 30.11], [-4.23, 9.18, 30.22], [-5.9, 7.54, 29.88], [-4.47, 0.84, 29.62], [-6.38, 10.15, 29.21], [-7.77, 6.67, 28.92], [-9.14, 4.96, 28.57], [-5.13, 8.64, 28.29], [-3.69, 10.12, 27.85], [-5.42, 6.65, 27.71], [-7.24, 8.36, 27.6], [-5.76, 9.84, 27.16], [-7.65, 5.77, 26.88], [-9.04, 9.23, 26.55], [-4.58, 8.35, 26.21], [-6.44, 7.26, 25.93], [-4.98, 0.61, 25.47], [-6.76, 9.23, 25.36], [-8.54, 7.52, 25.25], [-7.07, 6.04, 24.8], [-8.95, 4.96, 24.5], [-4.48, 9.24, 24.18], [-5.88, 7.54, 23.86], [-7.77, 8.62, 23.54], [-6.32, 10.1, 23.12], [-8.06, 6.64, 22.98], [-4.03, 0.63, 22.87], [-8.43, 4.65, 22.39], [-4.39, 8.36, 22.17], [-5.78, 6.66, 21.84], [-7.2, 8.4, 21.44], [-9.08, 7.28, 21.17], [-7.59, 5.81, 20.85], [-3.39, 1.45, 20.34], [-5.35, 10.08, 20.63], [-3.75, 8.74, 20.11], [-5.58, 7.6, 19.96], [-0.64, 6.55, 31.0], [-1.97, 3.03, 30.8], [-9.67, 4.63, 30.65], [-2.38, 5.79, 30.11], [-10.07, 6.6, 30.22], [-0.06, 4.96, 29.88], [-10.32, 8.58, 29.62], [-0.53, 7.56, 29.21], [-1.93, 4.09, 28.92], [-3.29, 2.38, 28.57], [-10.98, 6.06, 28.29], [-9.53, 7.54, 27.85], [-11.27, 4.07, 27.71], [-1.39, 5.77, 27.6], [-11.61, 7.26, 27.16], [-1.81, 3.19, 26.88], [-3.19, 6.65, 26.55], [-10.42, 5.77, 26.21], [-0.6, 4.68, 25.93], [-10.83, 8.35, 25.47], [-0.91, 6.65, 25.36], [-2.69, 4.94, 25.25], [-1.23, 3.46, 24.8], [-3.11, 2.38, 24.49], [-10.34, 6.65, 24.17], [-0.05, 4.95, 23.86], [-1.92, 6.03, 23.55], [-0.46, 7.52, 23.12], [-2.23, 4.06, 22.95], [-9.84, 8.34, 22.87], [-2.6, 2.08, 22.36], [-10.28, 5.73, 22.15], [-0.04, 4.04, 21.88], [-1.33, 5.78, 21.46], [-3.23, 4.69, 21.07], [-1.8, 3.18, 20.76], [-9.45, 9.26, 20.54], [-11.18, 7.44, 20.55], [-9.63, 6.04, 20.14], [-11.43, 4.85, 19.97], [-6.49, 3.97, 31.0], [-7.82, 0.45, 30.8], [-3.82, 2.05, 30.65], [-8.22, 3.21, 30.11], [-4.23, 4.02, 30.22], [-5.9, 2.38, 29.88], [-4.47, 6.0, 29.62], [-6.38, 4.98, 29.21], [-7.77, 1.5, 28.92], [-9.14, 10.12, 28.57], [-5.13, 3.48, 28.29], [-3.69, 4.95, 27.85], [-5.42, 1.49, 27.71], [-7.24, 3.19, 27.6], [-5.76, 4.68, 27.16], [-7.65, 0.61, 26.88], [-9.04, 4.07, 26.55], [-4.58, 3.19, 26.21], [-6.44, 2.1, 25.93], [-4.98, 5.77, 25.47], [-6.76, 4.07, 25.36], [-8.54, 2.36, 25.25], [-7.07, 0.88, 24.8], [-8.95, 10.11, 24.49], [-4.49, 4.07, 24.15], [-5.89, 2.38, 23.85], [-7.78, 3.46, 23.55], [-6.3, 4.94, 23.1], [-8.06, 1.49, 22.97], [-3.99, 5.75, 22.85], [-8.42, 9.84, 22.4], [-4.44, 3.17, 22.07], [-5.87, 1.46, 21.85], [-7.16, 3.22, 21.48], [-9.1, 2.13, 21.17], [-7.67, 0.65, 20.77], [-3.54, 6.68, 20.58], [-5.31, 4.93, 20.56], [-3.83, 3.49, 19.91], [-5.71, 2.39, 19.93]], "largest_force_eV_per_A": 0.069}, "notes_on_the_results": {"warnings": ["The joined cell has rearranged, moving an atom of B in Pt₂B by 1.8 Å, and another search could end elsewhere.", "The crystals have begun to react or mix, and the values include that. These atoms have lost at least half of their shortest bonds to their own crystal, and are bonded to the other: 1 B of Pt₂B (from Pt to Cr) and 1 Pt of Pt₂B (from B to B)."]}, "run_times": ["structure search with the learned potential PET-MAD and D3 (280 atoms): 979 s on 16 vCPUs (AMD EPYC).", "r²SCAN+rVV10 relaxation of a slab in our DFT code, 7 runs (120 to 280 atoms): 197 to 1,827 s each on 16 vCPUs (AMD EPYC, Intel Xeon).", "r²SCAN+rVV10 single point of a slab in our DFT code, 3 runs (280 atoms): 586 to 923 s each on 60 vCPUs (AMD EPYC, Intel Xeon).", "r²SCAN+rVV10 single point of a slab in our DFT code, 4 runs (120 to 160 atoms): 186 to 353 s each on 16 vCPUs (AMD EPYC, Intel Xeon)."]}